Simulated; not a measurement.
{"formula": "C14H16B2FeO4", "space_group": "C2/m", "property": "band gap", "method": {"name": "HSE06, without phonons or spin–orbit coupling, but for the values that name the coupling", "program": "dft", "known_error": "In our tests on crystals of molecules or rare-gas atoms, HSE06's gap was 2 to 4.6 eV narrower than our G₀W₀'s and 3.8 narrower than one measured band gap, though 0.3 above one edge of absorption."}, "notes": ["If this gap lies between the filled and the empty d levels of Fe, HSE06 may overstate it, since in pyrite it sets such levels over 1 eV farther apart than GW does (Zhang and Jiang, 2021, Front. Chem. 9, 747972).", "HSE06's band edges were sought on its k-mesh, at points where the ground state's bands lie at or near their edges, and where its own levels pointed to a narrower gap. So a place that symmetry doesn't fix is usually taken from those bands, and is only rough.", "Coordinates of k are in the reciprocal axes of the conventional cell."], "values": {"band_gap_eV": 4.74, "gap_type": "indirect, but nearly direct", "valence_top_at": "zone-boundary point k = (0.5, 0.5, −0.5)", "conduction_bottom_at": "near k = (0.53, 0, −0.02)", "least_direct_gap_eV": 4.76, "least_direct_gap_at": "near k = (0.53, 0, −0.02)", "band_gap_with_spin_orbit_eV": 4.72}, "structure": {"cell": {"a": 6.921, "b": 9.763, "c": 9.762, "beta": 104.93}, "sites": [["Fe", "2a", 0, 0, 0], ["H", "8j", 0.0448, 0.3774, 0.361], ["H", "8j", 0.1212, 0.2232, 0.1829], ["H", "8j", 0.1427, 0.3611, 0.9795], ["H", "8j", 0.2344, 0.3777, 0.5233], ["B", "4i", 0.0875, 0, 0.6999], ["C", "4i", 0.0727, 0, 0.2163], ["C", "8j", 0.1536, 0.1181, 0.1629], ["C", "8j", 0.1892, 0.4209, 0.4167], ["C", "8j", 0.2182, 0.4267, 0.9209], ["O", "8j", 0.1644, 0.1175, 0.6581]], "relaxed_in": "r²SCAN+rVV10", "starting_structure": "a measured one from the Crystallography Open Database"}, "ground_state": {"method": "r²SCAN+rVV10", "program": "dft", "energy_above_hull_meV_per_atom": 244, "band_gap_eV": 2.96, "magnetic_order": "none"}, "notes_on_the_results": {"notes": ["The gap with spin–orbit coupling is HSE06's, less the 0.02 eV that the coupling takes from the gap in r²SCAN on this structure.", "The remaining notes are on the crystal's structure and ground state.", "Its volume ends 6% smaller than in the measured structure from which it began. The calculation leaves out thermal and zero-point expansion."]}, "run_times": {"this_property": ["HSE06 single point with band energies (37 atoms, 30 k-points, bands at 6 k-points): 21 s on 16 vCPUs (AMD EPYC).", "r²SCAN single point (37 atoms, 30 k-points): 20 s on 4 vCPUs (Intel Xeon).", "r²SCAN single point (37 atoms, 135 k-points): 8 s on 16 vCPUs (AMD EPYC).", "r²SCAN single point with band energies, 3 runs (37 atoms, 30 k-points): from 6 s (bands at 10 k-points) to 8 s (bands at 76 k-points) on 16 vCPUs (AMD EPYC), summing to 21 s.", "r²SCAN+SOC single point with band energies (37 atoms, 30 k-points, with a search for the band edges over many further k-points): 16 s on 16 vCPUs (Intel Xeon).", "Together these used 19 vCPU-minutes.", "Of these, the runs added for a study of the band edges with spin–orbit coupling (methods run: r²SCAN, r²SCAN+SOC) used 13 vCPU-minutes.", "A calculation may also rest on runs that weren't added for it."]}}